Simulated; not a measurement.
{"formula": "CrFe3Rh4", "space_group": "P4/mmm", "property": "a calculation that gave no result", "of": {"calculation": "magnetocrystalline anisotropy", "settings": {"functional": "r2SCAN", "self-consistent": false}}, "method": {"name": "magnetocrystalline anisotropy, for the crystal as relaxed in r²SCAN", "program": "dft"}, "notes": ["The remaining notes are on the crystal's structure and ground state.", "r²SCAN puts the magnetic metals Cr, Fe and Co too low in energy beside many of their compounds, so one that has been made can seem unstable, most of all where that element is among its competing phases.", "r²SCAN can give a metal moments that are too large, or that the real one lacks, and can choose the wrong order."], "caution": "The crystal's structure or ground state is in some doubt; see the notes after the results.", "structure": {"cell": {"a": 4.231, "c": 6.06}, "sites": [["Cr", "1a", 0, 0, 0], ["Fe", "1b", 0, 0, 0.5], ["Fe", "1c", 0.5, 0.5, 0], ["Fe", "1d", 0.5, 0.5, 0.5], ["Rh", "4i", 0, 0.5, 0.2568]], "relaxed_in": "r²SCAN", "starting_structure": "a calculated one from the Alexandria database"}, "ground_state": {"method": "r²SCAN", "program": "dft", "energy_above_hull_meV_per_atom": 33, "magnetic_order": "ferrimagnetic"}, "notes_on_the_results": {"notes": ["The anisotropy is not settled, since the spins' response to spin–orbit coupling comes out unstable. An unstable response may be the method's fault, or the calculated collinear order may be no minimum.", "The remaining notes are on the crystal's structure and ground state.", "The crystal's relaxation moved far from the starting structure.", "The crystal's relaxation began in space group Pmma with 16 atoms in the primitive cell, and ended within 0.03 Å of the higher symmetry of space group P4/mmm.", "In its magnetic order, a distortion shifts atoms by up to 0.06 Å, which is averaged out in the structure that is given.", "The ground state leaves out spin–orbit coupling, which is strong on Rh, and can change or remove the moments, and with them the order and any gap."]}, "run_times": {"this_calculation": ["r²SCAN single point with force-theorem magnetic anisotropy, stopped by an error, 3 runs (16 atoms, 200 k-points, spin-polarised): 2.3 to 11 min each on 16 vCPUs (Intel Xeon), summing to 16 min."]}}